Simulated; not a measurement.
{"fragment": "AlCp", "formula": "AlC5H5", "abbreviations": {"Cp": "cyclopentadienyl, C5H5"}, "face": "γ-TiAl(110)", "about": "Part of a network of reactions for the thermal atomic layer deposition of TiAl on itself. The slab was cut from the crystal at rev-vdW-DF2's lattice (a = 2.808, c = 4.064 Å), and is 8.4 Å thick, with its lowest 57% of atoms held and Al outermost. Its indices are those of the usual four-atom cell, whose a is √2 times that one. In rev-vdW-DF2 it had the lowest surface energy, by only 1 to 3%, of 8 endings of 5 low-index faces that aren't polar, each in its smallest cell, at chemical potentials midway between those of the film's equilibria with its two neighbouring solids. In rev-vdW-DF2's tests of this slab with Cl, CO and an adatom, a finer k-mesh than the energies' moved an energy of adsorption by up to 0.02 eV (1.3%), a wider cell (where the site was the same) by 0.02 eV (1.4%), and more held layers by 0.09 eV (6.0%), where the percentages are of those energies' mean size. The film is taken to be this form of the crystal, though it may grow in another, or be amorphous. The clean slab has no moment in rev-vdW-DF2, but r²SCAN+rVV10 has a magnetic state that is 5 meV an atom lower, which isn't used.", "method": "Plane-wave PAW DFT. rev-vdW-DF2 made the structures and vibrations, from starts that learned potentials proposed, and r²SCAN+rVV10, optB88-vdW and RPBE are single points on those structures. optB88-vdW is close kin to rev-vdW-DF2, so their agreement shows little, and RPBE has no dispersion, so it binds large fragments too weakly. A star marks what is adsorbed. Each fragment is alone in its cell on a clean face, where a film that grows is crowded and rough. Energies are electronic, with no zero-point energy unless they say so. The slab is Al48Ti36, with its lowest 48 atoms held, in a cell of 1.37 nm² by 25 Å, with a dipole correction. Its k-mesh is 2×2 shifted for structures and 3×3 for energies, which are extrapolated from a Gaussian smearing of 0.2 eV. Each energy had a search for lower electronic states. rev-vdW-DF2's also tested for a magnet, and the other methods have spin only where it found one. Free molecules and solids were relaxed in rev-vdW-DF2 too, in cells and meshes of their own, and each method has one cutoff for them and the slab. Atoms count as bonded within 1.22 times the sum of their covalent radii plus 0.1 Å, and hollows of different stacking aren't told apart. Wavenumbers are with the slab held still, so by the reduced mass the stretch of a bond to one of its atoms is too low, by up to about half where that atom is much the lighter.", "search": "The learned potential PET-MAD relaxed 112 starts, which were made by docking it at random sites. It then tried 96 changes to the lowest. Another learned potential relaxed 144 more starts. DFT relaxed 3 of the proposed structures.", "known_errors": ["Against 9 binding energies of H, O and small molecules on Ru, Rh and Ir, derived from measurements, the mean absolute error was 0.33 eV (29% of the mean size) in rev-vdW-DF2, 0.49 (43%) in r²SCAN+rVV10, 0.33 (29%) in optB88-vdW and 0.29 (25%) in RPBE. In rev-vdW-DF2, all of them were too strong. RPBE's error is mostly that of NH₃ and two alkanes, which it binds too weakly or not at all. In rev-vdW-DF2, 7 differences between them of over 0.2 eV (0.61 on average) were 25% off, and 100% had the right sign. So rev-vdW-DF2 missed our pass mark (0.2 eV and 25%, with differences under 50% off and 85% right in sign). Trends between faces are barely tested. No measured case had a halogen, a precursor or a large ligand, or was on Mo or a compound.", "In all 26 whole reactions that were checked against tabulated enthalpies (of metal halides, carbonyls and RuO₄), all four methods put the way from the gaseous precursor to the film too far uphill, by a mean 1.6 to 1.9 eV a molecule (47% to 57% of the mean size). Their spread doesn't show this error, and how it's shared among the steps is unknown.", "A random 75 early fragments were searched again, about three times as hard and from another seed. In rev-vdW-DF2 that found a state over 0.1 eV lower (3% of a mean formation energy) in 6 of them, by at most 0.8 eV. The larger ones among them had had about 50 to 65 starts on PET-MAD, where later ones have 112."], "first_starts_that_became_something_else_on_PET-MAD": {"Al* + (Cp)*": 1}, "adsorption_energy_eV": {"reaction": "AlCp(g) → Al(Cp)*", "rev-vdW-DF2": -2.02, "r²SCAN+rVV10": -2.45, "optB88-vdW": -1.95, "RPBE": -1.39, "range": "1.06 eV, 54% of their mean size (0.50 eV without RPBE)", "signs": "agree"}, "formation_energy_eV": {"reaction": "Al(solid) + 5 CH4(g) → Al(Cp)* + 7.5 H2(g)", "rev-vdW-DF2": 4.7, "r²SCAN+rVV10": 5.3, "optB88-vdW": 4.64, "RPBE": 5.83, "range": "1.19 eV, 23% of their mean size (0.66 eV without RPBE)", "signs": "agree"}, "desorption": {"about": "Whole, by detailed balance with an ideal gas, assuming that every collision sticks with no barrier, on 15 sites a nm². It may react sooner. The adsorbate's atoms vibrate harmonically on a rigid slab, with imaginary modes and those under 50 cm⁻¹ raised to that, which understates the entropy of what is loosely bound.", "°C": [200, 300, 400], "rev-vdW-DF2_zero_point_change_on_adsorbing_eV": 0.03, "free_energy_of_adsorption_at_10_Pa_eV": {"rev-vdW-DF2": [-0.8, -0.56, -0.33], "r²SCAN+rVV10": [-1.23, -0.99, -0.75], "optB88-vdW": [-0.73, -0.49, -0.25], "RPBE": [-0.17, 0.07, 0.31]}, "log10_rate_constant_per_s": {"rev-vdW-DF2": [-4.6, -1.1, 1.4], "r²SCAN+rVV10": [-9.1, -4.8, -1.8], "optB88-vdW": [-3.8, -0.4, 1.9], "RPBE": [2.1, 4.5, 6.1], "range": [11.2, 9.3, 7.9], "range_without_RPBE": [5.3, 4.4, 3.7]}}, "in_rev-vdW-DF2": {"bonded": "Al to 4 Al and 1 Ti", "bonds_to_the_slab_Å": {"Al1–Ti(s)": [2.59], "Al1–Al(s)": [2.89, 2.9, 2.9, 2.91]}, "own_bonds_Å": {"Al1–C2": 2.29, "Al1–C4": 2.3, "C2–C4": 1.42, "Al1–C6": 2.3, "C4–C6": 1.42, "Al1–C8": 2.29, "C6–C8": 1.42, "Al1–C10": 2.3, "C2–C10": 1.42, "C8–C10": 1.43}, "bader_charge_e": -0.03, "bader_charges_e": {"Al1": 0.76, "C2": -0.21, "C4": -0.21, "C6": -0.21, "C8": -0.22, "C10": -0.21}, "work_function_eV": {"clean": 4.29, "with_it": 3.86}, "d_band_centre_of_the_bonded_atoms_when_clean_eV": 1.13, "largest_move_of_a_slab_atom_Å": 0.11, "wavenumbers_cm-1": "35 37 41 113 136 156 196 218 407 590 591 780 782 809 836 837 876 876 1000 1002 1049 1052 1114 1244 1337 1337 1414 1415 3124 3129 3139 3142 3151", "poses_and_their_eV_above_it_on_the_structures_mesh": [["Al to 4 Al and 1 Ti", 0.0], ["Al to 4 Al and 1 Ti", 0.05]], "structure_Å": "Al1 0.00 0.00 1.34; C2 -0.30 -1.19 3.28; H3 -0.59 -2.23 3.24; C4 1.03 -0.68 3.28; H5 1.94 -1.28 3.25; C6 0.96 0.74 3.29; H7 1.81 1.42 3.27; C8 -0.42 1.12 3.29; H9 -0.80 2.13 3.27; C10 -1.20 -0.07 3.29; H11 -2.28 -0.13 3.27; Ti(s) -0.01 0.01 -1.26; Al(s) -2.14 -1.40 -0.04; Al(s) 2.13 -1.40 -0.04; Al(s) -2.14 1.42 -0.03; Al(s) 2.12 1.42 -0.04"}, "run_times": ["a search for a fragment's poses with the learned potential PET-MAD (95 atoms): 680 s on 16 vCPUs (AMD EPYC).", "relaxations with a learned potential, and not DFT (95 atoms): 23 s on one shared H100.", "rev-vdW-DF2 relaxation of a slab, 4 runs (84 to 95 atoms): 24 to 507 s each on 16 vCPUs (AMD EPYC, Intel Xeon).", "rev-vdW-DF2 single point on a slab, with a search for lower electronic states, 3 runs (84 to 95 atoms): 22 to 391 s each on 16 vCPUs (AMD EPYC, Intel Xeon).", "r²SCAN+rVV10 single point on a slab, with a search for lower electronic states, 2 runs (84 to 95 atoms): 85 to 138 s each on 16 vCPUs (AMD EPYC).", "optB88-vdW single point on a slab, with a search for lower electronic states, 2 runs (84 to 95 atoms): 35 to 120 s each on 16 vCPUs (AMD EPYC, Intel Xeon).", "RPBE single point on a slab, with a search for lower electronic states, 2 runs (84 to 95 atoms): 26 to 65 s each on 16 vCPUs (AMD EPYC).", "rev-vdW-DF2 force constants of an adsorbate by finite differences in the DFT code, 2 runs (95 atoms): 475 to 872 s each on 16 vCPUs (AMD EPYC, Intel Xeon)."]}